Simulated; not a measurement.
{"material": "amorphous Co₇₁B₁₅Hf₁₄", "nominal_atomic_percent": {"B": 15.0, "Co": 71.0, "Hf": 14.0}, "how_its_cells_were_made": "The learned potential PET-OMat-S 1.0 cooled 4 melts of about 100 atoms (starting temperature 3800 to 4200 K) at 100 to 110 K/ps, with its pressure corrected to DFT's, to 45% of their starting temperature, and then to 300 K in a few ps. VASP, in r²SCAN at one k-point, with collinear spin from a ferromagnetic start, then relaxed each glass's atoms and volume at 0 K. So fast a quench leaves more disorder than a real glass has, and the composition may really crystallise or unmix.", "cell": "Number 1 of 4. One cell's values scatter about the glass's.", "atoms_in_the_cell": {"B": 15, "Co": 71, "Hf": 14}, "structure": {"method": "A learned potential's quench, relaxed in r²SCAN by VASP.", "cubic_cell_side_angstrom": 10.43, "positions_angstrom": {"B": [[1.11, 10.25, 0.85], [2.1, 8.68, 5.33], [3.25, 1.37, 8.04], [0.94, 5.94, 1.46], [5.89, 4.45, 1.71], [9.88, 9.37, 1.45], [7.3, 8.34, 3.19], [9.42, 6.3, 4.65], [5.55, 2.86, 2.63], [1.66, 5.87, 3.11], [8.07, 3.72, 10.2], [0.42, 9.2, 4.48], [7.19, 1.08, 4.74], [8.55, 4.82, 3.9], [8.14, 2.29, 0.85]], "Co": [[1.07, 6.82, 10.18], [0.81, 7.15, 4.94], [3.33, 7.38, 6.45], [3.9, 1.81, 4.23], [4.7, 4.95, 0.04], [7.48, 6.67, 4.96], [8.18, 10.03, 2.35], [2.81, 0.16, 2.12], [5.27, 6.33, 2.03], [4.66, 10.04, 0.52], [5.28, 6.55, 8.36], [9.6, 0.76, 0.56], [1.37, 1.83, 0.97], [7.91, 4.45, 5.94], [3.04, 6.59, 9.09], [0.61, 5.12, 8.45], [2.93, 6.34, 1.37], [3.84, 8.91, 8.65], [0.21, 8.93, 10.11], [3.85, 2.28, 1.47], [0.31, 0.17, 2.81], [7.05, 2.18, 6.71], [7.69, 6.49, 2.55], [0.31, 1.71, 4.97], [9.05, 0.22, 4.49], [10.17, 2.96, 9.89], [0.64, 10.04, 6.25], [9.45, 6.96, 8.95], [7.26, 10.23, 7.17], [6.82, 0.56, 0.69], [3.16, 10.03, 6.78], [6.21, 2.92, 0.52], [9.71, 5.9, 6.66], [7.37, 6.21, 7.41], [4.01, 9.17, 4.54], [9.32, 8.18, 3.48], [6.44, 8.43, 1.4], [9.85, 3.1, 7.14], [5.25, 0.71, 8.3], [1.4, 4.12, 2.15], [2.27, 1.63, 6.1], [1.95, 3.18, 7.76], [9.46, 9.62, 8.31], [7.99, 4.27, 1.71], [5.91, 2.75, 4.75], [7.03, 9.43, 4.74], [3.07, 3.83, 5.53], [8.73, 4.56, 8.52], [9.47, 7.34, 1.09], [1.9, 2.21, 3.32], [7.61, 8.2, 8.34], [2.0, 5.55, 6.64], [5.56, 7.5, 3.93], [4.17, 2.67, 9.4], [4.46, 2.49, 6.83], [10.01, 5.73, 2.85], [8.28, 9.14, 10.42], [8.53, 2.63, 4.81], [2.55, 8.76, 0.14], [7.32, 2.03, 2.73], [9.21, 0.96, 6.67], [4.06, 8.42, 2.19], [3.22, 6.78, 4.1], [9.82, 5.1, 0.36], [3.02, 0.78, 10.03], [6.08, 9.19, 9.43], [4.66, 7.48, 0.06], [6.55, 4.63, 3.62], [2.11, 0.04, 4.39], [5.39, 0.55, 5.77], [3.74, 4.71, 7.97]], "Hf": [[9.8, 2.67, 2.52], [5.52, 0.22, 2.94], [0.89, 0.88, 8.69], [2.21, 4.12, 10.25], [1.42, 8.21, 2.49], [7.22, 6.2, 10.34], [8.11, 1.46, 9.01], [5.6, 8.47, 6.63], [6.22, 3.86, 8.4], [3.75, 4.4, 3.08], [1.23, 8.02, 7.78], [5.15, 5.36, 5.8], [9.02, 8.38, 6.11], [0.54, 4.32, 4.89]]}}, "density": {"method": "The volume that VASP's r²SCAN gave after the learned potential's quench.", "known_error": "Against 31 measured amorphous metals it was 3% high on average, and its root-mean-square error in a change was 9%.", "g_per_cm3": 10.0}}